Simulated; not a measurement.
{"formula": "Zn5Te4S", "space_group": "Imm2", "property": "Seebeck coefficient against doping and temperature", "of": {"carriers": "electrons"}, "method": {"name": "Boltzmann equation at a constant relaxation time, on HSE06's bands with spin–orbit coupling, as our own script fitted them to its levels and r²SCAN's", "program": "The DFT code and BoltzTraP2 26.3.1", "known_error": "In our only tests with gaps over 1 eV in r²SCAN, on three oxides and TiCoSb, whose gaps reach 2.2 eV, it fell short of all 14 measured coefficients, typically by a third. Our checks add no k-points between the lines that a note describes, so a value can occasionally be off by several times what they show, above all where many bands cross near an edge, as in a supercell."}, "notes": ["Each mass is that of one parabolic band with as many electrons and the same conductivity or Seebeck coefficient.", "The values without an axis are for grains of all orientations side by side.", "While one sign of carrier conducts, the coefficient depends on how the relaxation time changes with energy, and not on its length. The second set of values has scattering in proportion to the density of states, which in doped crystals missed measurements by more, nearly always falling short, and sometimes had the wrong sign.", "Doping only moves the Fermi level in the static crystal's bands, which is crude at 10²¹ per cm³. Phonon drag and polarons are left out, and whether the crystal can be so doped or so heated isn't calculated.", "The remaining notes are on the crystal's structure and ground state.", "The gap in r²SCAN+rVV10 is typically 20 to 30% too narrow, by our tests.", "With spin–orbit coupling a gap in r²SCAN+rVV10 is usually too narrow, so it needn't be nearer the real one than the gap without."], "caution": "Some of these results are doubtful; see the notes after them.", "values": {"net_doping_per_cm3": [1e+18, 1e+19, 1e+20, 1e+21], "seebeck_coefficient_microvolt_per_K": {"300 K": [-254, -94, -27, null], "600 K": [-346, -164, -65, null], "900 K": [-410, -223, -106, null]}, "seebeck_coefficient_with_scattering_by_density_of_states_microvolt_per_K": {"300 K": [-205, -56, 8, null], "600 K": [-288, -109, 10, null], "900 K": [-339, -151, -5, null]}, "seebeck_coefficient_by_axis_microvolt_per_K": {"a": {"300 K": [-255, -96, -36, null], "600 K": [-350, -171, -90, null], "900 K": [-426, -242, -144, null]}, "b": {"300 K": [-252, -92, -15, null], "600 K": [-341, -158, -35, null], "900 K": [-395, -206, -62, null]}, "c": {"300 K": [-254, -94, -25, null], "600 K": [-345, -164, -55, null], "900 K": [-405, -217, -85, null]}}, "conductivity_over_relaxation_time_1e18_per_ohm_m_s": {"300 K": [0.17, 1.6, 10, null], "600 K": [0.16, 1.5, 9.7, null], "900 K": [0.14, 1.3, 8.9, null]}, "conductivity_over_relaxation_time_by_axis_1e18_per_ohm_m_s": {"a": {"300 K": [0.18, 1.6, 12, null], "600 K": [0.16, 1.5, 12, null], "900 K": [0.15, 1.4, 12, null]}, "b": {"300 K": [0.16, 1.5, 8.0, null], "600 K": [0.15, 1.4, 7.3, null], "900 K": [0.12, 1.1, 6.3, null]}, "c": {"300 K": [0.18, 1.7, 10, null], "600 K": [0.16, 1.5, 9.7, null], "900 K": [0.14, 1.3, 8.5, null]}}, "undoped_seebeck_coefficient_microvolt_per_K": {"900 K": -463}, "undoped_seebeck_coefficient_with_scattering_by_density_of_states_microvolt_per_K": {"900 K": -956}, "undoped_seebeck_coefficient_by_axis_microvolt_per_K": {"a": {"900 K": -86}, "b": {"900 K": -1029}, "c": {"900 K": -616}}, "undoped_conductivity_over_relaxation_time_1e18_per_ohm_m_s": {"900 K": 4.5e-05}, "undoped_conductivity_over_relaxation_time_by_axis_1e18_per_ohm_m_s": {"a": {"900 K": 6.3e-05}, "b": {"900 K": 3e-05}, "c": {"900 K": 4.2e-05}}, "undoped_carriers_of_each_sign_per_cm3": {"900 K": 240000000000000.0}, "fermi_level_above_the_conduction_band_bottom_eV": {"300 K": [0.0, 0.1, 0.39, null], "600 K": [-0.07, 0.07, 0.36, null], "900 K": [-0.17, 0.03, 0.32, null]}, "conductivity_mass_in_electron_masses": {"300 K": [0.16, 0.18, 0.28, null], "600 K": [0.18, 0.19, 0.29, null], "900 K": [0.2, 0.22, 0.32, null]}, "seebeck_mass_in_electron_masses": {"300 K": [0.15, 0.16, 0.19, null], "600 K": [0.16, 0.16, 0.24, null], "900 K": [0.17, 0.18, 0.28, null]}, "highest_power_factor_over_relaxation_time_1e10_W_per_m_K2_s": {"300 K": 2.4, "600 K": 8.5, "900 K": 17}, "doping_at_that_power_factor_per_cm3": {"300 K": 2e+20, "600 K": 3e+20, "900 K": 3e+20}, "seebeck_coefficient_at_that_power_factor_microvolt_per_K": {"300 K": -39, "600 K": -69, "900 K": -93}, "with_a_coefficient_of_at_least_100_microvolt_per_K": {"highest_power_factor_over_relaxation_time_1e10_W_per_m_K2_s": {"300 K": 1.5, "600 K": 4.1, "900 K": 12}, "doping_at_that_power_factor_per_cm3": {"300 K": 5e+18, "600 K": 2e+19, "900 K": 2e+20}, "seebeck_coefficient_at_that_power_factor_microvolt_per_K": {"300 K": -134, "600 K": -137, "900 K": -100}}, "gap_of_these_bands_eV": 1.81}, "structure": {"cell": {"a": 4.204, "b": 21.059, "c": 5.909}, "sites": [["Zn", "2a", 0, 0, 0], ["Zn", "4d", 0, 0.2007, 0.0522], ["Zn", "4d", 0, 0.4113, 0.0535], ["Te", "4d", 0, 0.0953, 0.2894], ["Te", "4d", 0, 0.3048, 0.2916], ["S", "2b", 0, 0.5, 0.2928]], "relaxed_in": "r²SCAN+rVV10", "starting_structure": "a calculated one, made by putting other elements into a structure from the Materials Project or the Crystallography Open Database and relaxing it with the learned potential PET-OMat"}, "ground_state": {"method": "r²SCAN+rVV10", "program": "dft", "energy_above_hull_meV_per_atom": 30, "magnetic_order": "none"}, "notes_on_the_results": {"notes": ["The bands are r²SCAN's, corrected by a fit to HSE06's own levels at 36 k-points. Near the edges the fit misses a point that is left out of it by about 1 meV, on average.", "The bands have a gap of 1.81 eV, against a gap of 1.36 eV in r²SCAN with spin–orbit coupling.", "Within 0.3 eV of their bottom, the conduction bands have minima at Γ (one valley).", "The sums count the calculated bands' states within 1.2 eV of the band edges, with BoltzTraP2's limit on the Fermi function's argument (fd._FD_XMAX) set to 60. For the second set, our script finds the mean squared velocity at each energy in bins of 0.005 meV, on up to eight randomly shifted k-meshes.", "BoltzTraP2 interpolated the bands from 217 k-points that symmetry leaves distinct, and misses further points near the edges by about 1 meV. The crystal's lattice planes lie up to 10.5 Å apart, so each k-point near a band edge was put on a line of 16 across the zone, at right angles to those planes. As a check, the sums were repeated with lines of half as many, and with a Fourier series that is smoother from one line to the next, each time with other random shifts. That changes the given tables of Seebeck coefficients and conductivities by 3% or less, with a coefficient's size taken as at least 86 μV/K and at most 500.", "The undoped values hang on the gap, and the coefficient above all on the assumption that electrons and holes have the same relaxation time. At 900 K they hold only for a perfect crystal, since a real one's defects can outnumber so few carriers. At 300 and 600 K so few carriers cross the gap that they aren't given.", "A null Seebeck coefficient at one doping is where the Fermi level would lie over 0.5 eV beyond the gap, which wasn't calculated.", "The highest power factor is sought among the dopings of 10¹⁷ to 10²¹ per cm³ that give the coefficient the carriers' own sign, and leave the Fermi level within 0.5 eV of the gap. At 300, 600 and 900 K it is still rising at one of those limits. At 300, 600 and 900 K its coefficient is under 100 μV/K in size, so the carriers' own conduction of heat would leave a poor thermoelectric."]}, "run_times": {"this_property": ["r²SCAN single point, 2 runs (10 atoms): 11 s (40 k-points) and 23 s (200 k-points) on 4 vCPUs (AMD EPYC).", "r²SCAN single point with band energies, 2 runs (10 atoms, 40 k-points): 10 s (bands at 8 k-points) and 23 s (bands at 60 k-points) on 4 vCPUs (AMD EPYC).", "r²SCAN+SOC single point with band energies, 4 runs (10 atoms, 40 k-points): from 11 s (bands at 6 k-points) to 30 s (bands at 58 k-points) on 16 vCPUs (AMD EPYC), summing to 84 s.", "Gaussian-process model of a hybrid's correction to the bands, 3 runs: 1 s each on 4 vCPUs (Intel Xeon), summing to 3 s.", "HSE06+SOC single point with band energies, 2 runs (10 atoms, 15 k-points, light settings): 2.7 min (bands at 12 k-points) and 3.7 min (bands at 18 k-points) on 16 vCPUs (AMD EPYC).", "r²SCAN+SOC single point with band energies, 2 runs (10 atoms, 40 k-points, bands at 61 k-points): 52 to 54 s each on 16 vCPUs (Intel Xeon).", "BoltzTraP2, band interpolation and Boltzmann transport, 3 runs (10 atoms, 12 bands): from 13 s (217 irreducible k-points) to 23 s (148 irreducible k-points) on 4 vCPUs (AMD EPYC), summing to 54 s.", "BoltzTraP2, band interpolation and search for valleys (10 atoms, 12 bands, 101 irreducible k-points): 5 s on 4 vCPUs (AMD EPYC).", "Together these used 2.7 vCPU-hours."]}}